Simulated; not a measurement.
{"formula": "LaAlH6", "space_group": "R-3m", "property": "surface energy and band edges", "of": {"face": "(0 1 -1 2)", "termination": "H, with 2 H at 0.51 Å beneath it as cut"}, "method": {"name": "r²SCAN on a slab, with HSE06 for the band edges that are marked so", "program": "dft", "known_error": "In our tests on ten faces, ionisation energies were on average 0.4 eV off in HSE06 and 0.8 in r²SCAN, and up to 1.1 and 1.7 too low (MgO), and seven faces' affinities 0.3 and 0.4 eV off on average, and up to 0.9 and 1.2; the surface energy is untested."}, "notes": ["The band edges are the crystal's own, and leave out the face's states in the gap.", "The slab is bare and stoichiometric. A learned potential (PET-OMat) chose its cut and starting positions, from which r²SCAN relaxed it, with its middle held. A reconstruction may have been missed.", "The remaining notes are on the crystal's structure and ground state.", "The gap in r²SCAN is typically 20 to 30% too narrow, by our tests."], "values": {"surface_energy_J_per_m2": 0.93, "ionisation_energy_eV": 5.77, "electron_affinity_eV": 2.82, "ionisation_energy_hse06_eV": 6.1, "electron_affinity_hse06_eV": 2.74, "gap_at_face_eV": 2.3, "filled_surface_states_above_valence_top_eV": 0.65, "tensile_surface_stress_averaged_over_directions_N_per_m": 0.8, "outer_atoms_move_out_from_slab_middle_A": {"H": -0.07}}, "structure": {"cell": {"a": 6.522, "c": 6.298}, "sites": [["La", "3a", 0, 0, 0], ["Al", "3b", 0, 0, 0.5], ["H", "18h", 0.1175, 0.8825, 0.6741]], "relaxed_in": "r²SCAN", "starting_structure": "a calculated one from the Materials Project", "slab": {"atoms": 48, "thickness_A": 16.5, "surface_cell": {"a": 4.31, "b": 6.52, "gamma": 90.0}}}, "ground_state": {"method": "r²SCAN", "program": "dft", "energy_above_hull_meV_per_atom": 0, "magnetic_order": "none"}, "notes_on_the_results": {"notes": ["The cut breaks 14.2 La–H (2.44 Å) and 7.1 Al–H (1.72 Å) bonds per nm², besides 7.1 La–Al (3.15 Å) contacts, for the two new faces together.", "Another cut of this face gives 0.98 J/m²."]}, "run_times": {"this_property": ["The learned potential PET-OMat, first guess at the structure, which DFT may not use (8 atoms): 12 s on 4 vCPUs (AMD EPYC).", "The learned potential PET-OMat, screening and relaxations of candidate slabs, 3 runs (at most 128 atoms): from 65 s (1 face) to 14 min (13 faces) on 16 vCPUs (AMD EPYC), summing to 16 min.", "r²SCAN relaxation in a fixed cell (32 atoms, 12 k-points, cell with vacuum, 4 steps): 11 s on 4 vCPUs (Intel Xeon 6975P-C).", "r²SCAN relaxation in a fixed cell (48 atoms, 9 k-points, cell with vacuum, 5 steps): 13 s on 16 vCPUs (Intel Xeon).", "r²SCAN single point, 4 runs: from 3 s (8 atoms, 160 k-points) to 28 s (48 atoms, 16 k-points, cell with vacuum) on 4 vCPUs, summing to 62 s.", "r²SCAN relaxation in a fixed cell, 6 runs (cell with vacuum): from 7 s (32 atoms, 12 k-points, 5 steps) to 25 s (72 atoms, 9 k-points, 4 steps) on 16 vCPUs (Intel Xeon), summing to 1.8 min.", "r²SCAN single point, 4 runs (cell with vacuum): from 9 s (48 atoms, 20 k-points) to 23 s (72 atoms, 16 k-points) on 16 vCPUs (Intel Xeon), summing to 66 s.", "r²SCAN single point, 7 runs: from 11 s (8 atoms, 180 k-points) to 33 s (32 atoms, 20 k-points, cell with vacuum) on 4 vCPUs (Intel Xeon), summing to 2.5 min.", "r²SCAN single point with band energies, 4 runs (cell with vacuum): from 27 s (48 atoms, 20 k-points, bands at 46 k-points) to 49 s (72 atoms, 16 k-points, bands at 16 k-points) on 16 vCPUs (Intel Xeon), summing to 2.5 min.", "r²SCAN single point with band energies, 2 runs (8 atoms, bands at 1 k-point): 6 s (128 k-points) and 6 s (5×5×5 k-mesh) on 4 vCPUs (Intel Xeon).", "HSE06 single point with band energies (8 atoms, 128 k-points, bands at 4 k-points): 8 s on 16 vCPUs (AMD EPYC).", "HSE06 single point, 4 runs (cell with vacuum): from 18 s (32 atoms, 9 k-points) to 45 s (48 atoms, 4 k-points) on 16 vCPUs (Intel Xeon), summing to 1.9 min.", "Together these used 6.6 vCPU-hours.", "These runs were for 4 cuts of its faces together."]}}